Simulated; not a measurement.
{"formula": "AlAs", "space_group": "F-43m", "property": "the elastic constants, and the bulk, shear and Young's moduli", "method": {"name": "small strains, starting from the crystal as relaxed in RPBE", "program": "our DFT code", "run_in": "RPBE", "as_run": ["Our DFT code strained the relaxed crystal, in RPBE."], "in_general": "The cell is strained slightly along each independent direction, its atoms are relaxed, and the elastic constants are read from the stresses, in the ground state's own method and magnetic order. The moduli are Hill's means for a dense polycrystal at 0 K. They say how a perfect crystal gives at first, and nothing of when it yields or breaks. Our DFT code, VASP or ABINIT gives the forces and stresses, and our own scripts fit the constants to them. Outside our DFT code they also relax the atoms, and they correct VASP's stress for its cutoff."}, "notes": ["Our DFT code strained the relaxed crystal, in RPBE."], "structure": {"cell": {"a": 5.772}, "sites": [["Al", "4a", 0, 0, 0], ["As", "4c", 0.25, 0.25, 0.25]], "relaxed_in": "RPBE", "starting_structure": "a measured one from the Crystallography Open Database"}, "values": {"bulk_modulus_in_GPa": 63, "shear_modulus_in_GPa": 40, "Young's_modulus_in_GPa": 98}, "notes_on_the_results": {"notes": ["Elastic constants in GPa (atoms relaxed under strains of about 1%): C₁₁ = 100, C₁₂ = 45.0, C₄₄ = 50.4.", "A polycrystal, by Hill's mean: bulk modulus 63.5 GPa, shear modulus 39.7 GPa, Young's modulus 98.5 GPa, Poisson's ratio 0.24."]}, "run_times": {"this_calculation": ["Our DFT code, RPBE relaxation in a fixed cell for the elastic constants, 2 runs (2 atoms, 7×7×7 k-mesh, 3 steps): 3 s each on 4 vCPUs (Intel Xeon)."]}}